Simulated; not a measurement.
{"formula": "ScCu2", "space_group": "I4/mmm", "property": "relaxed structure and ground state", "method": {"name": "AM05", "program": "VASP 6.6.1", "in_general": "The crystal is relaxed with density functional theory in VASP, a plane-wave PAW code, using AM05, a GGA functional, with spin. DFT starts from a learned potential's guess (PET-MAD or PET-OMat) where that lies near the starting structure, and from the starting structure too where the guess goes far. A few collinear magnetic orders are tried wherever a moment survives, and the relaxation keeps the starting symmetry unless such an order lowers it. All this is at 0 K, for perfectly ordered crystals, without zero-point energy, spin–orbit coupling, a Hubbard U or long-range dispersion forces. VASP gives the energies, forces and stresses, and our own optimiser moves the atoms and the cell, with the stress corrected for the finite cutoff."}, "structure": {"cell": {"a": 3.25, "c": 8.272}, "sites": [["Sc", "2a", 0, 0, 0], ["Cu", "4e", 0, 0, 0.3255]], "relaxed_in": "AM05", "starting_structure": "a calculated one from the Materials Project", "before_relaxation": {"space_group": "I4/mmm", "cell": {"a": 3.276, "c": 8.326}, "sites": [["Sc", "2a", 0, 0, 0], ["Cu", "4e", 0, 0, 0.3262]]}}, "values": {"volume_Å3_per_atom": 14.57, "density_g_per_cm3": 6.54, "formation_energy_eV_per_atom": -0.235, "band_gap_eV": 0.0, "magnetic_order": "none"}, "notes_on_the_results": {"notes": ["Relaxed ScCu₂: space group I4/mmm, 3 atoms in the primitive cell, 14.57 Å³ per atom, 6.54 g/cm³", "Neighbours: Sc has 10 Cu (2 at 2.69 and 8 at 2.71 Å) and 4 Sc at 3.25 Å. Cu has 5 Cu (4 at 2.62 and 1 at 2.89 Å) and 5 Sc (1 at 2.69 and 4 at 2.71 Å).", "Formation energy: −0.235 eV per atom, from hcp Sc (space group P6_3/mmc) and fcc Cu (space group Fm-3m).", "Magnetism: no moments. No lower state came from starting with parallel spins.", "Band gap (AM05): none, so it is a metal. The density of states at the Fermi level, averaged over about 0.1 eV, is 0.39 per eV per atom."]}, "run_times": {"this_calculation": ["VASP, AM05 single point, 3 runs (3 atoms, light settings): from 16 s (512 k-points, spin-polarised) to 18 s (128 k-points, spin-polarised) on 16 vCPUs, summing to 50 s.", "The learned potential PET-OMat, finite-difference Hessian to precondition DFT's relaxation, 2 runs (3 atoms): 9 to 13 s each on 4 vCPUs.", "VASP, AM05 relaxation, 2 runs (3 atoms, 3 steps): 31 s (512 k-points) and 2.0 min (3,087 k-points) on 16 vCPUs.", "VASP, AM05 single point with band energies (3 atoms, 972 k-points, bands at 284 k-points): 28 s on 16 vCPUs (Intel Xeon).", "Together these used 63 vCPU-minutes."]}}